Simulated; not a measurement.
{"material": "amorphous SiO₂/largely crystalline HfO₂ with an oxide layer of 50% Al and 50% Sn", "family": "dipole layers between amorphous silica and largely crystalline hafnia", "design": {"dopant": "Al", "codopant": "Sn", "share": 50}, "added_cations_1e14_per_cm2": {"Al": 3.63, "Sn": 3.63}, "method": "Learned potentials made this structure. NEP89 quenched the two films, and PET-MAD relaxed them, and then, with every mass set to 25 u, melted the middle of the stack at 5000 K, held it at 3200 K for 4.5 ps, cooled it to 1400 K in 9 ps and then to 100 K, and relaxed it. r²SCAN at 500 eV (PAW, Γ point, dipole correction) then relaxed it for up to 12 steps, towards 0.12 eV/Å. Atoms tagged 0 stayed where the potentials put them, and those tagged 2 moved as one body. The undoped stacks' and crystalline oxides' values were calculated beforehand in the DFT code, with the same PAW files. A threshold shift is the vacuum step of a blank, which is the same stack with a layer of HfO₂, less this stack's.", "check_against_measurements": "This method missed its check: for six elements, differences between mean shifts were 0.32 V off, where 0.25 was allowed and predicting no change gives 0.44. That supports a large change's direction, and not its size. The other quantities are unchecked. Measured with Al alone, in other stacks: +40 mV for each 10¹⁴/cm² (Suarez-Segovia et al., IEEE Electron Device Letters), and +0.12 V for 0.56 nm of its oxide (Zheng et al., IEEE Transactions on Electron Devices, 2022). No measured shift was compared for Sn.", "limits": "There is no silicon channel, gate metal or fixed charge, and the layer was put at the interface by hand. The potentials have no explicit long-range electrostatics. PET-MAD's energies favour large dipoles more than r²SCAN's do, so it probably exaggerates differences between layers. The slab's free faces can set its gap. The melt's height is fixed by an assumed volume for each oxide, which the added thickness mostly repeats.", "note": "This is one small glass. Its step scatters from glass to glass by 0.6 to 1.2 V, depending on the layer, so only the mean of many is a prediction. A state's shares are as the DFT code divides it among the atoms, and another division would give other shares.", "zero_of_the_shifts": "The blank only adds HfO₂ to HfO₂, which should shift nothing, yet its vacuum step lies 0.26 ± 0.05 V from that of the stack with no layer, for an unknown cause. So the zero of these shifts is unsure by about that much, and those from the blank were mostly more negative than the measured ones.", "threshold_shift_of_all_cells_V": {"mean": 0.034, "standard_error": 0.079, "cells": 118, "mean_from_the_stack_with_no_layer": 0.298}, "r2SCAN": {"vacuum_step_hafnia_less_silica_eV": -1.865, "slab_gap_eV": 2.195, "highest_filled_state_shares": {"Si": 0.03, "O": 0.96, "Hf": 0.0, "Sn": 0.0, "Al": 0.01}, "lowest_empty_state_shares": {"Si": 0.01, "O": 0.54, "Hf": 0.04, "Sn": 0.4, "Al": 0.01}, "threshold_shift_V": 0.081, "largest_force_left_eV_per_angstrom": 0.801, "dopants": {"Al": {"effective_coordination_number": 4.08, "oxygen_bond_angstrom": 1.775, "share_of_its_oxygens_on_Si": 0.38, "share_of_its_oxygens_on_Hf": 0.46}, "Sn": {"effective_coordination_number": 4.49, "oxygen_bond_angstrom": 2.028, "share_of_its_oxygens_on_Si": 0.18, "share_of_its_oxygens_on_Hf": 0.65}}, "Si_O_Si_bridges": 44, "oxygens_on_one_Si": 8, "O_O_bonds": 0}, "structure_from_the_learned_potentials": {"cell_angstrom": [10.5, 10.5, 29.0], "elements": "Si Si Si O O Si O Si O O O O O Si O Si O Si O O O Si O O Si O O O O O Si Si Si O Si Si O Si O O O O Si O Si O O O O O Si Si O O O Si Si O O O Si O O Si O O O O O O O O O O Hf O Hf Hf Hf O O Hf O O O O O O Hf Hf O Hf Hf O O Hf Hf O O Hf Hf Hf O O O Hf O Hf O Hf Hf O O O O O Hf O O Hf O O O O O O O O O O Hf O O O O O Hf O O Hf O O O Hf Sn Al O O Sn O O Sn O Al O Al O Al O O O O O O Sn O", "tags": "0111111110000101010111011111001000110011111001111100000000010000100101112111222211211221122121221212212121112212111211221111212112112221212222211111111111111111111111", "positions_angstrom": [[6.223, 4.49, 6.57], [5.903, 4.263, 9.665], [9.283, 1.79, 10.578], [3.043, 2.31, 12.389], [10.223, 8.531, 11.152], [0.982, 5.072, 11.105], [1.013, 4.88, 9.477], [3.272, 6.445, 12.738], [10.182, 5.938, 11.427], [4.187, 0.811, 5.919], [7.568, 8.087, 6.021], [6.368, 3.982, 8.098], [7.666, 4.291, 5.822], [6.009, 9.396, 11.968], [9.73, 7.758, 7.502], [4.367, 2.35, 11.42], [4.166, 2.169, 8.114], [7.196, 3.095, 12.066], [9.373, 4.705, 7.756], [8.496, 2.094, 11.984], [2.061, 9.915, 11.33], [3.122, 9.46, 12.492], [4.89, 8.663, 6.374], [2.58, 9.63, 13.998], [9.252, 7.244, 11.515], [7.129, 3.808, 10.604], [8.084, 7.068, 10.377], [6.911, 10.26, 10.893], [3.679, 10.112, 8.213], [10.27, 10.38, 7.23], [7.408, 0.061, 9.378], [9.988, 9.17, 8.244], [6.169, 7.696, 6.83], [6.127, 0.39, 8.395], [6.53, 7.211, 9.941], [1.849, 3.187, 13.201], [9.416, 6.224, 5.473], [9.2, 7.764, 5.967], [9.783, 3.217, 10.049], [0.762, 2.672, 14.336], [4.593, 10.118, 12.331], [10.405, 0.598, 10.574], [0.714, 9.645, 10.506], [8.571, 9.499, 8.921], [10.389, 3.931, 8.769], [5.758, 8.07, 11.052], [8.195, 1.449, 9.432], [4.564, 3.604, 10.361], [2.326, 5.778, 11.624], [8.495, 8.393, 15.639], [9.216, 4.729, 6.126], [3.746, 9.859, 6.593], [6.428, 7.874, 8.454], [5.076, 3.48, 5.964], [2.205, 9.547, 6.052], [0.645, 10.102, 5.896], [0.906, 2.618, 6.227], [0.977, 9.071, 8.864], [0.717, 1.18, 5.425], [5.701, 5.846, 9.784], [3.995, 2.358, 6.493], [5.842, 6.102, 6.532], [2.51, 2.918, 6.101], [4.596, 0.791, 8.876], [4.301, 1.075, 10.401], [0.59, 2.769, 7.847], [10.373, 3.712, 5.55], [3.398, 7.918, 12.166], [10.183, 8.895, 5.201], [6.7, 9.125, 13.371], [5.759, 2.312, 12.278], [0.924, 3.71, 11.98], [9.82, 4.641, 21.976], [6.351, 9.068, 18.11], [6.588, 2.329, 16.416], [2.86, 6.044, 18.28], [1.071, 0.506, 22.269], [6.32, 8.415, 23.366], [2.816, 3.168, 23.369], [6.32, 9.888, 21.977], [3.02, 3.468, 17.97], [9.88, 2.243, 19.536], [6.319, 1.916, 21.784], [1.14, 0.714, 20.123], [0.966, 8.49, 19.952], [4.568, 1.871, 23.742], [1.07, 1.876, 23.742], [4.547, 0.718, 19.848], [6.532, 2.333, 19.658], [9.819, 3.17, 23.369], [2.821, 9.891, 21.983], [9.713, 7.254, 19.689], [6.316, 3.167, 23.368], [4.183, 8.41, 16.187], [1.07, 7.124, 23.742], [9.823, 8.419, 23.37], [4.5, 9.947, 18.178], [2.82, 1.919, 21.783], [5.835, 6.467, 17.906], [4.569, 0.504, 22.268], [4.567, 5.753, 22.262], [8.142, 10.008, 18.552], [6.323, 7.165, 21.78], [4.649, 5.976, 20.158], [8.065, 1.872, 23.74], [0.974, 9.909, 18.517], [4.647, 3.304, 19.905], [2.897, 2.116, 19.605], [8.07, 7.122, 23.735], [1.069, 5.758, 22.266], [6.338, 7.451, 19.646], [1.066, 4.318, 23.795], [8.217, 3.283, 19.788], [1.347, 4.86, 16.279], [10.313, 3.349, 17.716], [4.568, 4.313, 23.79], [1.185, 4.768, 18.388], [1.163, 3.278, 19.845], [9.826, 1.921, 21.785], [2.82, 8.417, 23.368], [8.022, 6.119, 20.137], [6.406, 6.712, 14.97], [4.586, 8.5, 19.849], [8.08, 0.738, 20.196], [8.068, 4.314, 23.791], [8.063, 8.585, 19.972], [9.822, 9.891, 21.982], [8.655, 7.324, 12.971], [4.327, 5.483, 16.02], [6.319, 4.638, 21.976], [2.803, 7.461, 19.709], [6.165, 3.596, 17.874], [4.571, 7.12, 23.735], [2.818, 7.168, 21.782], [9.83, 7.17, 21.783], [1.02, 5.965, 20.154], [8.068, 5.753, 22.264], [2.755, 8.934, 18.286], [2.816, 4.641, 21.98], [8.069, 0.503, 22.269], [4.572, 9.561, 23.793], [8.068, 9.563, 23.794], [1.072, 9.567, 23.799], [4.584, 4.817, 18.455], [9.964, 7.274, 16.287], [2.701, 5.31, 15.326], [4.705, 5.724, 12.839], [2.757, 4.278, 13.952], [5.769, 4.906, 14.257], [1.17, 8.297, 16.185], [9.437, 5.59, 15.312], [10.081, 3.743, 15.696], [5.345, 3.196, 15.127], [5.25, 7.028, 16.322], [2.652, 6.797, 14.299], [7.61, 7.906, 14.211], [2.518, 0.866, 17.95], [2.651, 8.406, 15.242], [8.36, 2.72, 15.721], [9.726, 8.691, 18.071], [4.895, 0.94, 16.698], [10.175, 6.181, 18.006], [9.847, 0.705, 18.207], [7.009, 1.161, 18.039], [3.148, 1.943, 16.151], [7.312, 4.204, 13.23]]}, "structure_after_r2SCAN": {"cell_angstrom": [10.5, 10.5, 29.0], "elements": "Si Si Si O O Si O Si O O O O O Si O Si O Si O O O Si O O Si O O O O O Si Si Si O Si Si O Si O O O O Si O Si O O O O O Si Si O O O Si Si O O O Si O O Si O O O O O O O O O O Hf O Hf Hf Hf O O Hf O O O O O O Hf Hf O Hf Hf O O Hf Hf O O Hf Hf Hf O O O Hf O Hf O Hf Hf O O O O O Hf O O Hf O O O O O O O O O O Hf O O O O O Hf O O Hf O O O Hf Sn Al O O Sn O O Sn O Al O Al O Al O O O O O O Sn O", "tags": "0111111110000101010111011111001000110011111001111100000000010000100101112111222211211221122121221212212121112212111211221111212112112221212222211111111111111111111111", "positions_angstrom": [[6.223, 4.49, 6.57], [6.034, 4.287, 9.663], [9.348, 1.757, 10.554], [3.279, 2.266, 12.285], [10.364, 8.472, 11.145], [1.033, 4.973, 11.133], [1.071, 4.802, 9.506], [3.362, 6.44, 12.571], [10.259, 5.87, 11.455], [4.187, 0.811, 5.919], [7.568, 8.087, 6.021], [6.368, 3.982, 8.098], [7.666, 4.291, 5.822], [6.123, 9.426, 11.92], [9.73, 7.758, 7.502], [4.573, 2.301, 11.327], [4.166, 2.169, 8.114], [7.319, 3.053, 12.048], [9.373, 4.705, 7.756], [8.619, 2.068, 11.996], [2.135, 9.962, 11.279], [3.21, 9.454, 12.383], [4.89, 8.663, 6.374], [2.7, 9.624, 13.911], [9.36, 7.195, 11.407], [7.258, 3.84, 10.631], [8.23, 7.034, 10.244], [6.991, 10.342, 10.887], [3.679, 10.112, 8.213], [10.27, 10.38, 7.23], [7.435, 0.096, 9.344], [9.988, 9.17, 8.244], [6.169, 7.696, 6.83], [6.127, 0.39, 8.395], [6.658, 7.21, 9.908], [2.232, 3.132, 13.138], [9.416, 6.224, 5.473], [9.2, 7.764, 5.967], [9.862, 3.207, 10.096], [1.701, 2.285, 14.468], [4.693, 10.082, 12.313], [10.444, 0.557, 10.571], [0.785, 9.629, 10.472], [8.571, 9.499, 8.921], [10.389, 3.931, 8.769], [5.936, 8.103, 11.018], [8.253, 1.476, 9.398], [4.719, 3.577, 10.339], [2.413, 5.677, 11.548], [8.673, 8.395, 15.41], [9.216, 4.729, 6.126], [3.746, 9.859, 6.593], [6.428, 7.874, 8.454], [5.076, 3.48, 5.964], [2.205, 9.547, 6.052], [0.645, 10.102, 5.896], [0.906, 2.618, 6.227], [0.977, 9.071, 8.864], [0.717, 1.18, 5.425], [5.814, 5.852, 9.842], [3.995, 2.358, 6.493], [5.842, 6.102, 6.532], [2.51, 2.918, 6.101], [4.596, 0.791, 8.876], [4.356, 1.012, 10.401], [0.59, 2.769, 7.847], [10.373, 3.712, 5.55], [3.398, 7.912, 12.002], [10.183, 8.895, 5.201], [6.788, 9.115, 13.32], [5.933, 2.193, 12.195], [1.026, 3.68, 12.21], [9.99, 4.298, 21.509], [6.554, 8.431, 17.323], [6.559, 1.957, 15.932], [3.012, 5.841, 17.819], [1.242, 0.163, 21.802], [6.49, 8.071, 22.899], [2.986, 2.824, 22.901], [6.49, 9.545, 21.51], [3.153, 3.244, 17.366], [9.987, 1.912, 19.127], [6.49, 1.572, 21.316], [1.307, 0.412, 19.639], [1.167, 8.196, 19.426], [4.738, 1.528, 23.274], [1.24, 1.533, 23.274], [4.704, 0.456, 19.33], [6.58, 1.916, 19.202], [9.99, 2.826, 22.901], [2.992, 9.548, 21.516], [9.902, 6.982, 19.278], [6.487, 2.823, 22.901], [4.37, 8.23, 15.968], [1.24, 6.781, 23.275], [9.993, 8.076, 22.903], [4.871, 9.642, 17.695], [2.99, 1.575, 21.316], [6.179, 5.95, 17.566], [4.74, 0.161, 21.801], [4.738, 5.409, 21.794], [8.267, 9.652, 17.99], [6.493, 6.821, 21.312], [4.785, 5.682, 19.701], [8.236, 1.528, 23.272], [1.121, 9.642, 17.972], [4.716, 3.008, 19.421], [2.98, 1.788, 19.156], [8.241, 6.778, 23.268], [1.239, 5.414, 21.798], [6.588, 7.017, 19.243], [1.236, 3.975, 23.328], [8.277, 2.876, 19.253], [1.37, 4.719, 15.881], [10.408, 3.141, 17.368], [4.739, 3.969, 23.322], [1.335, 4.547, 18.017], [1.336, 2.989, 19.377], [9.996, 1.577, 21.318], [2.991, 8.073, 22.901], [8.249, 5.779, 19.694], [6.611, 6.604, 14.778], [4.905, 8.208, 19.316], [8.145, 0.378, 19.658], [8.238, 3.97, 23.324], [8.183, 8.283, 19.446], [9.992, 9.548, 21.514], [8.687, 7.297, 12.807], [4.53, 5.452, 15.78], [6.489, 4.295, 21.509], [3.031, 7.28, 19.274], [6.234, 3.152, 17.41], [4.742, 6.776, 23.268], [2.989, 6.825, 21.314], [10.001, 6.827, 21.315], [1.188, 5.684, 19.707], [8.239, 5.41, 21.797], [3.029, 8.944, 18.004], [2.987, 4.297, 21.513], [8.24, 0.159, 21.801], [4.742, 9.218, 23.326], [8.239, 9.22, 23.327], [1.242, 9.223, 23.331], [4.752, 4.542, 18.018], [10.107, 7.195, 15.972], [2.834, 5.333, 15.195], [4.838, 5.816, 12.672], [3.066, 4.316, 13.813], [5.682, 4.833, 14.121], [1.344, 8.249, 16.042], [9.468, 5.575, 14.952], [9.935, 3.774, 15.549], [5.08, 2.942, 14.924], [5.677, 7.032, 16.216], [2.736, 6.781, 14.152], [7.702, 7.868, 14.048], [2.33, 0.849, 17.333], [2.824, 8.349, 15.076], [8.396, 2.565, 15.376], [9.892, 8.406, 17.676], [4.743, 0.677, 16.122], [10.315, 5.922, 17.578], [9.907, 0.418, 17.75], [6.817, 0.6, 17.483], [3.206, 1.881, 15.806], [7.305, 4.065, 13.316]]}, "run_times": ["melt and quench of 2 cells with the learned potential PET-MAD, 64 runs (166 atoms): 2,218 to 4,771 s each on 4 vCPUs (AMD EPYC, Intel Xeon).", "r²SCAN relaxation, 128 runs (166 atoms): 93 to 1,556 s each on 16 vCPUs (AMD EPYC, Intel Xeon).", "HSE06 single point, 4 runs (166 atoms): 420 to 564 s each on 16 vCPUs (AMD EPYC)."]}